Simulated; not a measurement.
{"formula": "Ta2AlC", "space_group": "P6_3/mmc", "property": "the elastic constants, and the bulk, shear and Young's moduli, in a hybrid", "method": {"name": "small strains in a hybrid, starting from the crystal as relaxed in r²SCANh", "program": "dft", "run_in": "r²SCANh", "as_run": ["The DFT code strained the relaxed crystal in r²SCANh. Its stresses are corrected for a coarse k-mesh by runs of r²SCAN. r²SCAN has next to no gap there, so that correction is rough. With unscreened exchange a metal's shear constants may be further off."], "in_general": "The crystal is strained slightly along each independent direction, in the hybrid that relaxed it and its own magnetic order. Each cell's atoms are relaxed on a coarse k-mesh, and r²SCAN's change of stress on a fine one corrects for that, except in a magnetic or correlated insulator, or where a strain nearly closes r²SCAN's gap. The moduli are Hill's means at 0 K. The DFT code relaxes the crystal and each strained cell's atoms, and gives the stresses. Our own scripts combine them and fit the constants.", "caveats": ["Those differ slightly, which adds to the error of any difference between the runs, and can by itself fail a check."]}, "caution": "Some of these results are doubtful; see the notes after them.", "structure": {"cell": {"a": 3.077, "c": 13.878}, "sites": [["Ta", "4f", "1/3", "2/3", 0.5899], ["Al", "2c", "1/3", "2/3", 0.25], ["C", "2a", 0, 0, 0]], "relaxed_in": "r²SCANh", "starting_structure": "a calculated one from the Materials Project"}, "values": {"bulk_modulus_in_GPa": 209, "shear_modulus_in_GPa": 127, "Young's_modulus_in_GPa": 317}, "notes_on_the_results": {"notes": ["The DFT code strained the relaxed crystal in r²SCANh. Its stresses are corrected for a coarse k-mesh by runs of r²SCAN. r²SCAN has next to no gap there, so that correction is rough. With unscreened exchange a metal's shear constants may be further off.", "Elastic constants in GPa (atoms relaxed under strains of about 2%, x along a and y in the plane of a and b): C₁₁ = 352, C₁₂ = 141, C₁₃ = 134, C₃₃ = 357, C₄₄ = 164.", "A polycrystal, by Hill's mean: bulk modulus 209 GPa, shear modulus 127 GPa, Young's modulus 317 GPa, Poisson's ratio 0.25.", "With 162 k-points on the coarse mesh in place of 128, the bulk and shear moduli are 209 and 125 GPa, and single strains' stiffnesses move by up to 6%.", "Held at the hybrid's lattice and not its own, and with its atoms relaxed, r²SCAN gives a bulk modulus of 210 GPa and a shear modulus of 130 GPa."], "on_the_method": {"caveats": ["With 162 k-points on the coarse mesh in place of 128, the bulk and shear moduli are 209 and 125 GPa, and single strains' stiffnesses move by up to 6%."]}}, "run_times": {"this_calculation": ["r²SCAN relaxation in a fixed cell for the elastic constants, 5 runs (8 atoms, 2,420 k-points): from 8 s (3 steps) to 66 s (5 steps) on 16 vCPUs (AMD EPYC), summing to 2.7 min.", "r²SCANh relaxation in a fixed cell for the elastic constants, 4 runs (8 atoms, 128 k-points): from 38 s (4 steps) to 2.3 min (5 steps) on 16 vCPUs (AMD EPYC), summing to 5.5 min.", "r²SCAN single point for the elastic constants, 8 runs (8 atoms): from 3 s (128 k-points) to 5 s (162 k-points) on 4 vCPUs (AMD EPYC), summing to 31 s.", "r²SCAN single point for the elastic constants, 2 runs (8 atoms, 2,420 k-points): 8 s each on 4 vCPUs (AMD EPYC).", "r²SCAN single point for the elastic constants, 2 runs (8 atoms, 2,420 k-points): 10 to 13 s each on 16 vCPUs (AMD EPYC).", "r²SCANh single point for the elastic constants, 4 runs (8 atoms, 162 k-points): 15 to 57 s each on 16 vCPUs (AMD EPYC), summing to 2.4 min.", "Together these used 3.0 vCPU-hours."]}}